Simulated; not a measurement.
{"formula": "TaWSe4", "space_group": "Pm", "property": "altermagnetism and spin splitting", "method": {"name": "r²SCAN+rVV10", "program": "dft", "known_error": "Its classing of a given order agreed with a second analysis for all 137 antiferromagnets in our tests, so it is as sure as the calculated order and structure."}, "notes": ["These values belong to the calculated collinear order, which may well not be the real one, and another order would have others.", "The values leave out spin–orbit coupling.", "The remaining notes are on the crystal's structure and ground state.", "With spin–orbit coupling a gap in r²SCAN+rVV10 is usually too narrow, so it needn't be nearer the real one than the gap without.", "r²SCAN+rVV10 can choose the wrong magnetic order, or give one to a crystal that really has none."], "caution": "The crystal's structure or ground state is in some doubt; see the notes after the results.", "structure": {"cell": {"a": 5.863, "b": 3.383, "c": 6.744, "beta": 106.97}, "sites": [["Ta", "1a", 0, 0, 0], ["W", "1b", 0.4828, 0.5, 0.9997], ["Se", "1a", 0.5702, 0, 0.7479], ["Se", "1a", 0.739, 0, 0.2515], ["Se", "1b", 0.0718, 0.5, 0.7375], ["Se", "1b", 0.2479, 0.5, 0.2614]], "relaxed_in": "r²SCAN+rVV10", "starting_structure": "a calculated one from the Open Quantum Materials Database"}, "values": {"is_altermagnet": false, "largest_spin_moment_within_a_sphere_μB": 0.19}, "ground_state": {"method": "r²SCAN+rVV10", "program": "dft", "energy_above_hull_meV_per_atom": 12, "magnetic_order": "antiferromagnetic"}, "notes_on_the_results": {"notes": ["In the calculated order, spins are opposed in all of the W–W pairs at 3.38 Å. The real crystal's pattern can be another.", "It isn't an altermagnet, since a translation takes one spin's atoms to the other's, which makes the two spins' bands the same at every k-point. None of the orders that were searched is one.", "The remaining notes are on the crystal's structure and ground state.", "The crystal's relaxation began in space group Amm2 with 6 atoms in the primitive cell, and didn't keep that symmetry.", "Another structure of this formula, one from our own calculations in space group Pm too but with its atoms arranged differently, lies 12 meV per atom below the crystal.", "In r²SCAN+rVV10, a gap as narrow as this crystal's is often half the real one, or less."]}}